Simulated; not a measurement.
{"formula": "Y6Ru5Zn", "space_group": "Immm", "property": "Mössbauer parameters", "of": {"nucleus": "99Ru"}, "method": {"name": "r²SCAN", "program": "dft", "known_error": "In our tests its isomer shifts missed 11 measured ones by 0.06 mm/s on average, of a range of 1.9."}, "notes": ["The parameters are for atoms at rest. Velocities are for the γ ray of 89.4 keV. The coupling is eQVzz, for the excited level's tabulated quadrupole moment Q of +231 mb (Stone, IAEA, INDC(NDS)-0833, 2021). A site's number counts its element's sites in the structure's order.", "The isomer shift is against Ru metal, from the density at the nucleus by a straight line that is fitted to the measured shifts of 11 sites. Four of those are complex ions, which we calculated in salts of our own choice. We haven't compared this nucleus's calculated couplings with measured ones."], "values": {"sites": {"Ru1": {"isomer_shift_mm_per_s": -0.13, "quadrupole_coupling_mm_per_s": 0.45, "Vzz_1e21_V_per_m2": 5.8, "asymmetry": 0.15, "Vzz_axis": "along b"}, "Ru2": {"isomer_shift_mm_per_s": -0.21, "quadrupole_coupling_mm_per_s": 0.06, "Vzz_1e21_V_per_m2": 0.83, "asymmetry": 0.34, "Vzz_axis": "along c"}, "Ru3": {"isomer_shift_mm_per_s": -0.13, "quadrupole_coupling_mm_per_s": -0.19, "Vzz_1e21_V_per_m2": -2.4, "asymmetry": 0.44, "Vzz_axis": "along b"}}, "mean_isomer_shift_mm_per_s": -0.16}, "structure": {"cell": {"a": 4.84, "b": 6.851, "c": 14.434}, "sites": [["Y", "4g", 0, 0.2405, 0], ["Y", "8l", 0, 0.2547, 0.3297], ["Ru", "2b", 0, 0.5, 0.5], ["Ru", "4i", 0, 0, 0.1663], ["Ru", "4j", 0.5, 0, 0.3354], ["Zn", "2c", 0.5, 0.5, 0]], "relaxed_in": "r²SCAN", "starting_structure": "a guess, made by putting other elements into another crystal's structure, and relaxing or resizing it with learned potentials"}, "ground_state": {"method": "r²SCAN", "program": "dft", "energy_above_hull_meV_per_atom": 5, "magnetic_order": "none"}, "notes_on_the_results": {"notes": ["At Ru2, a coarser mesh of k-points changes the quadrupole coupling by 0.01 mm/s.", "By Löwdin's projections, Ru1's d orbitals hold 7.59 electrons, and dxy + dx²−y² − (dxz + dyz)/2 − dz² is −0.01, with z along the axis of Vzz; Ru2's d orbitals hold 7.56 electrons, and dxy + dx²−y² − (dxz + dyz)/2 − dz² is 0.00, with z along the axis of Vzz; Ru3's d orbitals hold 7.60 electrons, and dxy + dx²−y² − (dxz + dyz)/2 − dz² is +0.01, with z along the axis of Vzz. These counts move charge from anions to cations, so they compare only between sites with like neighbours, and to about 0.03 electron. A positive imbalance makes Vzz more positive, but uneven p orbitals, which aren't counted, often outweigh it."]}, "run_times": {"this_property": ["r²SCAN single point with electric field gradients, 2 runs (12 atoms): 11 s (432 k-points) and 22 s (960 k-points) on 16 vCPUs (AMD EPYC).", "r²SCAN single point (12 atoms, 432 k-points): 15 s on 16 vCPUs (AMD EPYC).", "Together these used 13 vCPU-minutes."]}}